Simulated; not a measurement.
{"formula": "La4Ge2SeS", "space_group": "P2/m", "property": "relaxed structure and formation energy", "method": {"name": "r²SCAN+rVV10", "program": "dft"}, "notes": ["A learned potential took the relaxation's first steps, and DFT finished it. No distortion of lower symmetry was looked for, except any that an order of spins or orbitals brings, so the crystal may be unstable against one.", "The hull is built from a list of measured and predicted phases of these elements, in the same method. Most of those were relaxed by a learned potential and then loosely by DFT, which in a few left the potential's cell as it was.", "A label such as La1 counts that element's sites, in the structure's order.", "The formation energy is relative to double hcp La, diamond Ge, trigonal Se and orthorhombic S₈.", "Our list of phases has no other structure of this formula, so none was compared."], "caution": "Some of these results are doubtful; see the notes after them.", "structure": {"cell": {"a": 7.505, "b": 4.351, "c": 7.533, "beta": 109.52}, "sites": [["La", "2m", 0.2434, 0, 0.7443], ["La", "2n", 0.246, 0.5, 0.252], ["Ge", "1a", 0, 0, 0], ["Ge", "1f", 0, 0.5, 0.5], ["Se", "1e", 0.5, 0.5, 0], ["S", "1g", 0.5, 0, 0.5]], "relaxed_in": "r²SCAN+rVV10", "before_relaxation": {"source": "a calculated one from the Alexandria database", "space_group": "P2/m", "cell": {"a": 7.521, "b": 4.36, "c": 7.551, "beta": 109.54}, "sites": [["La", "2m", 0.2449, 0, 0.7442], ["La", "2n", 0.2477, 0.5, 0.2529], ["Ge", "1a", 0, 0, 0], ["Ge", "1f", 0, 0.5, 0.5], ["Se", "1e", 0.5, 0.5, 0], ["S", "1g", 0.5, 0, 0.5]]}}, "values": {"formation_energy_eV_per_atom": -1.694, "energy_above_hull_meV_per_atom": 28, "cohesive_energy_eV_per_atom": 5.55, "band_gap_eV": 0.0, "states_at_fermi_level_per_eV_per_atom": 0.17, "unenhanced_sommerfeld_coefficient_mJ_per_K2_per_mol_of_atoms": 0.41, "density_g_per_cm3": 5.81, "volume_Å3_per_atom": 28.98, "magnetic_order": "none", "dimensions_of_bonding": 3, "is_polar": false, "nearest_neighbours_Å": {"La–Ge": 3.03, "La–S": 3.08, "La–Se": 3.11}, "neighbours": {"La1": "3 Ge (2 at 3.03 and 1 at 3.07 Å), 1 S at 3.08 Å and 2 Se at 3.11 Å", "La2": "3 Ge (1 at 3.03 and 2 at 3.07 Å), 2 S at 3.08 Å and 1 Se at 3.11 Å", "Ge1": "6 La at 3.07 Å [octahedron]", "Ge2": "6 La at 3.03 Å [octahedron]", "Se": "6 La at 3.11 Å [SeLa₆ octahedron]", "S": "6 La at 3.08 Å [SLa₆ octahedron]"}, "lowest_mixture_of_other_formulas": [{"formula": "La2GeS", "space_group": "I4_1/amd", "share_of_atoms": 0.5, "formation_energy_eV_per_atom": -1.758, "structure_is_from": "Alexandria"}, {"formula": "La3GeSe2", "space_group": "Immm", "share_of_atoms": 0.375, "formation_energy_eV_per_atom": -1.928, "structure_is_from": "OQMD"}, {"formula": "LaGe", "space_group": "Cmcm", "share_of_atoms": 0.125, "formation_energy_eV_per_atom": -0.961, "structure_is_from": "the Materials Project"}], "energy_above_that_mixture_meV_per_atom": 28}, "notes_on_the_results": {"notes": ["The states at the Fermi level are averaged over about 0.1 eV. Its bands overlap so little that this average may be what gives it most of them, so they and the Sommerfeld coefficient are only rough.", "Through its 2 Se and 1 S, La1 shares edges with 3 La, and corners with 9 La (La–S/Se–La 89 to 180°). Through its 1 Se and 2 S, La2 shares edges with 3 La, and corners with 9 La (La–S/Se–La 89 to 180°). That count leaves out Ge.", "No lower state came from starting with parallel spins.", "It has no gap, as the valence and conduction bands overlap, by at least 0.20 eV.", "Its bands, in r²SCAN+rVV10, touch or overlap only slightly, and that functional can close a real gap."], "on_the_method": {"known_error": "On compounds with a large volume per atom in our tests, it missed measured formation enthalpies by 0.06 eV per atom and volumes by 1.7% on average. Its competing phases and elements may have used any of our builds. Put on one zero, their energies agreed within 0.13 meV per atom in nine of ten, but about one magnetic run in fifty ended in another state."}}, "run_times": {"relaxation_and_ground_state": ["The learned potential PET-MAD, first guess at the structure, which DFT may not use (8 atoms): 12 s on 4 vCPUs (Intel Xeon).", "r²SCAN+rVV10 single point, 2 runs (8 atoms): 7 s (128 k-points, light settings) and 14 s (48 k-points, spin-polarised) on 4 vCPUs (AMD EPYC).", "r²SCAN+rVV10 single point, 3 runs (8 atoms): from 7 s (128 k-points, spin-polarised, light settings) to 12 s (384 k-points) on 16 vCPUs (AMD EPYC), summing to 27 s.", "r²SCAN+rVV10 relaxation (8 atoms, 168 k-points, 5 steps): 12 s on 16 vCPUs (AMD EPYC).", "r²SCAN+rVV10 single point with band energies, 3 runs (8 atoms, 224 k-points): from 9 s (bands at 52 k-points) to 14 s (bands at 297 k-points) on 16 vCPUs (AMD EPYC), summing to 34 s.", "Together these used 22 vCPU-minutes."]}}